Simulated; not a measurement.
{"formula": "Cs3WH7", "space_group": "Fmm2", "property": "band gap", "method": {"name": "HSE06, without phonons or spin–orbit coupling", "program": "dft", "known_error": "In our one test on a magnet of a 4d or 5d metal HSE06's gap was about 2 eV wider than the measured one, and in 44 magnetic insulators of 3d metals it missed by 0.7 eV on average."}, "notes": ["Whether the gap is direct is judged in the zone of the magnetic cell, which is twice as large as the crystal's primitive cell and folds its bands.", "Excitations within a partly filled d shell can absorb light far below this gap.", "Spin–orbit coupling, which is left out, may change this gap.", "An atomic sphere holds only a third to three quarters of a 4d or 5d ion's spin.", "The remaining notes are on the crystal's structure and ground state.", "The magnetic orders were compared without spin–orbit coupling, which is strong on W, and can change which is lowest.", "r²SCAN can choose the wrong magnetic order, or give one to a crystal that really has none."], "values": {"band_gap_eV": 2.56, "gap_type": "indirect", "least_direct_gap_eV": 2.61, "band_gap_with_spin_orbit_eV": null, "sizes_of_the_largest_moments_within_atomic_spheres_μB": {"W": 0.58}}, "structure": {"cell": {"a": 9.344, "b": 9.833, "c": 9.101}, "sites": [["Cs", "4a", 0, 0, 0], ["Cs", "8b", 0.25, 0.25, 0.2349], ["W", "4a", 0, 0, 0.4792], ["H", "4a", 0, 0, 0.6784], ["H", "8c", 0, 0.1894, 0.4789], ["H", "8d", 0.1092, 0, 0.3191], ["H", "8d", 0.1849, 0, 0.5358]], "relaxed_in": "r²SCAN", "starting_structure": "a calculated one from the Alexandria database"}, "ground_state": {"method": "r²SCAN", "program": "dft", "energy_above_hull_meV_per_atom": 57, "band_gap_eV": 1.78, "band_gap_with_spin_orbit_eV": 1.76, "magnetic_order": "antiferromagnetic"}, "notes_on_the_results": {"notes": ["HSE06 with spin–orbit coupling isn't set up here for magnets. The change that the coupling makes in r²SCAN would leave a gap of 2.54 eV, but what it does to this partly filled shell there needn't hold in HSE06."]}, "run_times": {"this_property": ["HSE06 single point with band energies (22 atoms, 3×3×3 k-mesh, bands at 5 k-points, spin-polarised): 25 s on 16 vCPUs (AMD EPYC)."]}}